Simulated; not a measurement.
{"material": "amorphous SiO₂/largely crystalline HfO₂ with an oxide layer of 50% Ca and 50% Ce, at 10.9×10¹⁴ cations/cm²", "family": "thinner and thicker dipole layers between amorphous silica and largely crystalline hafnia", "design": {"dopant": "Ca", "codopant": "Ce", "share": 50, "cations": 12}, "added_cations_1e14_per_cm2": {"Ca": 5.44, "Ce": 5.44}, "method": "Learned potentials made this structure. NEP89 quenched the two films, and PET-MAD relaxed them, and then, with every mass set to 25 u, melted the middle of the stack at 5000 K, held it at 3200 K for 4.5 ps, cooled it to 1400 K in 9 ps and then to 100 K, and relaxed it. r²SCAN at 500 eV (PAW, Γ point, dipole correction) then relaxed it for up to 12 steps, towards 0.12 eV/Å. Atoms tagged 0 stayed where the potentials put them, and those tagged 2 moved as one body. The undoped stacks' and crystalline oxides' values were calculated beforehand in the DFT code, with the same PAW files. A threshold shift is the vacuum step of a blank, which is the same stack with a layer of HfO₂, less this stack's. The blank's layer has as many cations as this one. What HSE06 adds to the blank is taken from a blank with eight. No cell was tested for whether bonds still join the silica to the hafnia.", "check_against_measurements": "At this dose the method failed its check. With La, Al and Y, mean shifts from the blank were 0.37 V off, where predicting no shift gives 0.29, though the three came out in the measured order. From the stack with no layer, which wasn't the check's zero, they were 0.20 V off. The measured values were interpolated or scaled from other doses, and the other elements and quantities are unchecked at this one. No measured shift was compared for Ca. No measured shift was compared for Ce.", "limits": "There is no silicon channel, gate metal or fixed charge, and the layer was put at the interface by hand. The potentials have no explicit long-range electrostatics. PET-MAD's energies favour large dipoles more than r²SCAN's do, so it probably exaggerates differences between layers. The slab's free faces can set its gap. The melt's height is fixed by an assumed volume for each oxide, which the added thickness mostly repeats.", "note": "This is one small glass. Its step scatters from glass to glass by 0.6 to 1.2 V, depending on the layer, so only the mean of many is a prediction. A state's shares are as the DFT code divides it among the atoms, and another division would give other shares.", "zero_of_the_shifts": "The blank only adds HfO₂ to HfO₂, which should shift nothing, yet its vacuum step lies 0.41 ± 0.05 V from that of the stack with no layer, for an unknown cause. So the zero of these shifts is unsure by about that much, and those from the blank were mostly more negative than the measured ones.", "threshold_shift_of_all_cells_V": {"mean": -0.842, "standard_error": 0.06, "cells": 122, "mean_from_the_stack_with_no_layer": -0.416}, "r2SCAN": {"vacuum_step_hafnia_less_silica_eV": -0.331, "slab_gap_eV": 1.935, "highest_filled_state_shares": {"O": 0.95, "Si": 0.0, "Hf": 0.05, "Ca": 0.0, "Ce": 0.0}, "lowest_empty_state_shares": {"O": 0.04, "Si": 0.0, "Hf": 0.0, "Ca": 0.0, "Ce": 0.96}, "threshold_shift_V": -1.127, "largest_force_left_eV_per_angstrom": 0.087, "dopants": {"Ca": {"effective_coordination_number": 4.93, "oxygen_bond_angstrom": 2.328, "share_of_its_oxygens_on_Si": 0.5, "share_of_its_oxygens_on_Hf": 0.29}, "Ce": {"effective_coordination_number": 5.03, "oxygen_bond_angstrom": 2.227, "share_of_its_oxygens_on_Si": 0.38, "share_of_its_oxygens_on_Hf": 0.31}}, "Si_O_Si_bridges": 42, "oxygens_on_one_Si": 12, "O_O_bonds": 0}, "structure_from_the_learned_potentials": {"cell_angstrom": [10.5, 10.5, 30.0], "elements": "O O O O O O O O O Si O O Si Si O Si Si Si O O O O O O O Si O O O O O Si O O O O O O O O O O Si Si Si O Si O O O Si O O O Si Si O O Si Si Si O Si O Si Si O O Si O Si Si O Hf O O O O O O O Hf Hf O O O Hf Hf O Hf O O O Hf Hf O Hf O O O Hf O O O O O O Hf O O O O Hf O O Hf O Hf Hf O O O O Hf O Hf O O O O O Hf O Hf Hf O Hf Hf O Hf O Hf O O Ca Ca O Ca O O Ce Ce O Ce O O O O O O Ca O O O O Ce Ca Ce O Ce Ca O O O", "tags": "100100010010101110101101110110001101111000110010000000101110111110110000222121121221112121122211111112121211212221111122122112111222221221222122111111111111111111111111111111", "positions_angstrom": [[1.308, 0.289, 10.152], [7.977, 2.748, 6.703], [0.426, 9.484, 7.285], [1.288, 8.293, 10.828], [2.584, 2.646, 5.575], [4.185, 0.449, 6.037], [9.515, 9.741, 5.099], [1.89, 5.968, 9.835], [2.039, 4.202, 7.602], [7.746, 1.691, 7.899], [5.735, 10.192, 13.112], [6.371, 1.012, 7.442], [2.491, 1.056, 9.339], [0.568, 9.525, 5.659], [5.05, 5.074, 13.077], [5.27, 4.978, 9.495], [2.534, 7.288, 10.675], [9.56, 9.828, 8.073], [2.538, 2.502, 10.107], [1.297, 8.131, 5.162], [8.546, 6.111, 9.979], [3.858, 0.262, 9.6], [8.597, 4.931, 5.462], [10.077, 5.51, 12.156], [7.392, 2.191, 9.374], [5.7, 5.538, 15.814], [0.085, 3.268, 6.074], [7.528, 5.691, 12.398], [5.649, 6.084, 10.612], [8.351, 9.051, 7.318], [9.152, 0.88, 7.903], [5.559, 10.349, 6.695], [3.681, 1.539, 15.452], [8.762, 3.697, 10.937], [2.138, 6.81, 7.337], [2.373, 10.063, 12.623], [9.404, 9.451, 9.638], [3.962, 2.118, 12.438], [3.601, 8.092, 9.715], [9.245, 4.48, 8.045], [2.243, 1.184, 7.728], [7.773, 6.522, 7.413], [8.723, 5.299, 11.377], [6.319, 9.163, 12.049], [9.147, 3.828, 6.537], [1.614, 5.299, 5.279], [3.595, 3.156, 11.26], [8.038, 7.598, 5.076], [1.598, 0.23, 5.326], [6.657, 4.666, 8.672], [1.607, 3.85, 6.083], [4.051, 5.562, 8.595], [10.165, 6.702, 6.442], [6.602, 9.758, 5.555], [7.778, 2.373, 10.918], [1.216, 6.734, 6.002], [3.144, 7.031, 12.134], [8.7, 1.052, 11.25], [4.607, 9.327, 9.435], [2.69, 1.112, 6.158], [5.919, 6.082, 12.219], [10.314, 9.878, 12.128], [9.048, 9.969, 11.114], [5.8, 9.326, 10.518], [1.319, 9.775, 11.464], [8.066, 5.465, 8.593], [4.795, 3.65, 10.286], [6.719, 2.527, 12.06], [8.619, 6.443, 6.04], [5.19, 9.317, 7.926], [2.451, 5.576, 8.35], [8.099, 9.102, 5.706], [5.567, 3.909, 23.107], [4.098, 7.409, 24.494], [2.802, 2.162, 24.869], [4.495, 7.338, 19.335], [5.244, 9.159, 24.92], [6.961, 5.7, 21.187], [1.858, 4.103, 19.23], [8.097, 3.91, 22.917], [6.993, 3.874, 19.318], [6.684, 5.659, 23.398], [1.433, 2.162, 23.394], [1.702, 2.194, 21.135], [9.499, 5.675, 21.056], [4.253, 5.576, 20.998], [1.435, 9.161, 23.392], [0.457, 5.662, 19.648], [10.496, 2.159, 24.921], [3.131, 0.449, 20.819], [6.954, 0.444, 19.306], [2.803, 9.164, 24.867], [2.801, 5.665, 24.868], [4.098, 0.409, 24.497], [8.426, 3.891, 20.766], [4.441, 0.633, 19.152], [3.116, 3.907, 20.791], [4.281, 2.205, 21.127], [5.028, 4.052, 15.684], [1.118, 6.727, 14.371], [5.652, 9.244, 19.459], [2.848, 7.411, 22.91], [9.856, 3.945, 19.187], [5.242, 5.658, 24.919], [9.837, 0.409, 19.146], [8.052, 5.662, 24.873], [6.985, 2.16, 21.285], [5.741, 2.174, 19.703], [0.317, 3.911, 23.108], [6.97, 9.149, 21.233], [0.318, 7.411, 23.107], [10.496, 9.161, 24.92], [9.348, 7.41, 24.5], [9.721, 7.277, 19.042], [9.486, 2.146, 20.926], [5.705, 5.595, 19.521], [4.933, 9.099, 17.538], [0.517, 9.148, 19.425], [4.096, 3.908, 24.498], [8.098, 0.41, 22.915], [1.827, 0.313, 19.338], [8.054, 2.162, 24.874], [8.099, 7.409, 22.915], [0.519, 2.132, 19.389], [1.709, 9.097, 21.225], [6.685, 2.161, 23.399], [4.236, 9.222, 20.923], [7.003, 7.507, 19.22], [9.495, 9.112, 20.89], [2.847, 0.411, 22.911], [5.57, 0.411, 23.107], [9.35, 0.409, 24.498], [0.319, 0.41, 23.103], [1.433, 5.662, 23.394], [3.104, 7.401, 20.843], [5.244, 2.16, 24.924], [6.686, 9.16, 23.397], [8.415, 0.38, 20.734], [5.572, 7.41, 23.106], [9.348, 3.91, 24.501], [8.053, 9.163, 24.872], [8.335, 7.432, 20.765], [2.845, 3.911, 22.913], [10.495, 5.661, 24.922], [9.27, 1.108, 13.742], [7.95, 7.16, 17.191], [5.645, 5.96, 17.435], [4.002, 8.747, 13.682], [4.606, 6.67, 15.215], [1.828, 7.304, 19.288], [5.677, 2.195, 14.02], [2.8, 5.533, 13.901], [2.565, 5.646, 16.842], [0.678, 8.759, 15.384], [4.484, 3.792, 19.084], [1.705, 5.662, 21.288], [2.632, 4.246, 11.96], [7.939, 9.118, 11.9], [1.557, 2.157, 17.528], [2.894, 8.906, 15.584], [0.647, 3.718, 11.169], [5.876, 7.679, 12.629], [0.538, 0.403, 14.95], [0.461, 2.279, 12.851], [7.406, 1.818, 14.756], [3.588, 7.477, 17.198], [2.934, 0.187, 17.247], [2.074, 1.657, 13.962], [9.258, 7.961, 15.571], [2.993, 3.58, 16.985], [9.179, 6.18, 14.192], [1.099, 9.053, 17.469], [7.253, 5.78, 15.432], [2.104, 3.75, 14.883]]}, "structure_after_r2SCAN": {"cell_angstrom": [10.5, 10.5, 30.0], "elements": "O O O O O O O O O Si O O Si Si O Si Si Si O O O O O O O Si O O O O O Si O O O O O O O O O O Si Si Si O Si O O O Si O O O Si Si O O Si Si Si O Si O Si Si O O Si O Si Si O Hf O O O O O O O Hf Hf O O O Hf Hf O Hf O O O Hf Hf O Hf O O O Hf O O O O O O Hf O O O O Hf O O Hf O Hf Hf O O O O Hf O Hf O O O O O Hf O Hf Hf O Hf Hf O Hf O Hf O O Ca Ca O Ca O O Ce Ce O Ce O O O O O O Ca O O O O Ce Ca Ce O Ce Ca O O O", "tags": "100100010010101110101101110110001101111000110010000000101110111110110000222121121221112121122211111112121211212221111122122112111222221221222122111111111111111111111111111111", "positions_angstrom": [[1.368, 0.25, 10.128], [7.977, 2.748, 6.703], [0.426, 9.484, 7.285], [1.306, 8.255, 10.866], [2.584, 2.646, 5.575], [4.185, 0.449, 6.037], [9.515, 9.741, 5.099], [1.912, 5.969, 9.837], [2.039, 4.202, 7.602], [7.746, 1.691, 7.899], [5.79, 10.198, 13.048], [6.371, 1.012, 7.442], [2.538, 1.048, 9.333], [0.568, 9.525, 5.659], [5.152, 5.061, 13.0], [5.279, 4.988, 9.492], [2.568, 7.274, 10.683], [9.56, 9.828, 8.073], [2.578, 2.489, 10.103], [1.297, 8.131, 5.162], [8.575, 6.157, 9.943], [3.918, 0.279, 9.595], [8.597, 4.931, 5.462], [10.177, 5.519, 12.06], [7.395, 2.191, 9.374], [5.927, 5.476, 15.718], [0.085, 3.268, 6.074], [7.623, 5.694, 12.352], [5.695, 6.11, 10.575], [8.351, 9.051, 7.318], [9.152, 0.88, 7.903], [5.559, 10.349, 6.695], [3.88, 1.466, 15.37], [8.825, 3.73, 10.852], [2.138, 6.81, 7.337], [2.464, 10.031, 12.579], [9.455, 9.433, 9.631], [4.023, 2.088, 12.412], [3.61, 8.116, 9.722], [9.245, 4.48, 8.045], [2.243, 1.184, 7.728], [7.773, 6.522, 7.413], [8.803, 5.322, 11.315], [6.399, 9.173, 12.001], [9.147, 3.828, 6.537], [1.614, 5.299, 5.279], [3.643, 3.139, 11.259], [8.038, 7.598, 5.076], [1.598, 0.23, 5.326], [6.657, 4.666, 8.672], [1.607, 3.85, 6.083], [4.051, 5.562, 8.595], [10.165, 6.702, 6.442], [6.602, 9.758, 5.555], [7.866, 2.39, 10.893], [1.216, 6.734, 6.002], [3.223, 7.002, 12.115], [8.849, 1.101, 11.163], [4.637, 9.33, 9.438], [2.69, 1.112, 6.158], [6.018, 6.089, 12.172], [10.388, 9.905, 12.118], [9.137, 10.01, 11.092], [5.869, 9.309, 10.473], [1.382, 9.756, 11.451], [8.066, 5.465, 8.593], [4.83, 3.657, 10.285], [6.859, 2.512, 12.08], [8.619, 6.443, 6.04], [5.19, 9.317, 7.926], [2.451, 5.576, 8.35], [8.099, 9.102, 5.706], [5.894, 3.809, 22.987], [4.425, 7.31, 24.374], [3.129, 2.063, 24.749], [4.784, 7.247, 19.23], [5.571, 9.059, 24.8], [7.274, 5.608, 21.065], [2.168, 4.032, 19.086], [8.424, 3.811, 22.797], [7.29, 3.785, 19.204], [7.011, 5.559, 23.278], [1.76, 2.062, 23.274], [2.02, 2.112, 21.006], [9.81, 5.574, 20.955], [4.563, 5.472, 20.884], [1.761, 9.061, 23.272], [0.744, 5.567, 19.541], [10.822, 2.059, 24.801], [3.444, 0.364, 20.703], [7.254, 0.344, 19.189], [3.13, 9.064, 24.747], [3.128, 5.565, 24.748], [4.424, 0.309, 24.377], [8.73, 3.792, 20.649], [4.733, 0.553, 19.037], [3.419, 3.811, 20.672], [4.603, 2.116, 21.021], [5.244, 3.998, 15.557], [1.251, 6.642, 14.326], [5.95, 9.15, 19.349], [3.174, 7.311, 22.79], [10.158, 3.842, 19.079], [5.569, 5.559, 24.799], [10.126, 0.309, 19.048], [8.379, 5.562, 24.753], [7.306, 2.061, 21.158], [6.045, 2.077, 19.589], [0.644, 3.812, 22.988], [7.277, 9.049, 21.106], [0.645, 7.312, 22.986], [10.823, 9.061, 24.8], [9.675, 7.311, 24.38], [9.999, 7.169, 18.932], [9.798, 2.048, 20.817], [5.999, 5.502, 19.422], [5.204, 9.015, 17.43], [0.811, 9.05, 19.347], [4.423, 3.809, 24.378], [8.425, 0.311, 22.795], [2.117, 0.213, 19.239], [8.381, 2.063, 24.754], [8.426, 7.31, 22.795], [0.801, 2.016, 19.287], [2.024, 8.993, 21.112], [7.012, 2.061, 23.279], [4.541, 9.136, 20.804], [7.282, 7.407, 19.105], [9.797, 9.009, 20.788], [3.174, 0.311, 22.791], [5.896, 0.311, 22.987], [9.677, 0.31, 24.378], [0.646, 0.311, 22.983], [1.76, 5.563, 23.274], [3.402, 7.304, 20.731], [5.571, 2.06, 24.804], [7.012, 9.061, 23.277], [8.71, 0.282, 20.621], [5.898, 7.31, 22.986], [9.674, 3.81, 24.381], [8.38, 9.063, 24.752], [8.634, 7.33, 20.648], [3.172, 3.811, 22.793], [10.822, 5.561, 24.802], [9.343, 1.061, 13.776], [8.187, 7.083, 17.083], [5.877, 5.863, 17.336], [4.11, 8.736, 13.594], [4.859, 6.624, 15.13], [2.122, 7.203, 19.177], [5.779, 2.112, 14.019], [2.986, 5.498, 13.915], [2.82, 5.58, 16.658], [0.853, 8.684, 15.327], [4.772, 3.69, 18.961], [2.017, 5.554, 21.164], [2.687, 4.229, 11.962], [8.014, 9.191, 11.885], [1.814, 2.056, 17.419], [3.082, 8.819, 15.498], [0.701, 3.672, 11.182], [5.987, 7.684, 12.58], [0.646, 0.325, 14.875], [0.493, 2.306, 12.905], [7.488, 1.711, 14.804], [3.842, 7.407, 17.115], [3.215, 0.1, 17.155], [2.152, 1.622, 13.947], [9.422, 7.918, 15.444], [3.241, 3.519, 16.93], [9.388, 6.093, 14.133], [1.365, 8.949, 17.394], [7.48, 5.689, 15.336], [2.311, 3.671, 14.86]]}, "run_times": ["melt and quench of 2 cells with the learned potential PET-MAD, 64 runs (174 atoms): 2,897 to 6,172 s each on 4 vCPUs (AMD EPYC, Intel Xeon).", "r²SCAN relaxation, 128 runs (174 atoms): 492 to 6,508 s each on 16 vCPUs (AMD EPYC, Intel Xeon).", "HSE06 single point, 3 runs (174 atoms): 1,021 to 1,399 s each on 16 vCPUs (Intel Xeon)."]}